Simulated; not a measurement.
{"formula": "Rb3K5H8", "space_group": "R-3m", "property": "relaxed structure and formation energy", "method": {"name": "r²SCAN", "program": "dft", "known_error": "On compounds other than oxides and halides in our tests, it missed measured formation enthalpies by 0.06 eV per atom and volumes by 1.6% on average. Its competing phases and elements may have used any of our builds. Put on one zero, their energies agreed within 0.13 meV per atom in nine of ten, but about one magnetic run in fifty ended in another state."}, "notes": ["A learned potential took the relaxation's first steps, and DFT finished it. No distortion of lower symmetry was looked for, except any that an order of spins or orbitals brings, so the crystal may be unstable against one.", "The hull is built from a list of measured and predicted phases of these elements, in the same method. Most of those were relaxed by a learned potential and then loosely by DFT, which in a few left the potential's cell as it was.", "The formation energy leaves out zero-point energy, which matters with so much hydrogen.", "A label such as K1 counts that element's sites, in the structure's order.", "The formation energy is relative to bcc Rb, bcc K and H₂ molecules.", "Our list of phases has no other structure of this formula, so none was compared.", "The gap in r²SCAN is typically 20 to 30% too narrow, by our tests."], "values": {"formation_energy_eV_per_atom": -0.273, "energy_above_hull_meV_per_atom": 5, "cohesive_energy_eV_per_atom": 1.85, "band_gap_eV": 3.38, "gap_is_direct": true, "least_direct_gap_eV": 3.38, "density_g_per_cm3": 1.96, "volume_Å3_per_atom": 24.3, "magnetic_order": "none", "dimensions_of_bonding": 3, "is_polar": false, "nearest_neighbours_Å": {"K–H": 2.85, "Rb–H": 2.95}, "neighbours": {"Rb": "6 H at 2.95 Å [RbH₆ octahedron]", "K1": "6 H at 2.90 Å [KH₆ octahedron]", "K2": "6 H at 2.90 Å [KH₆ octahedron]", "K3": "6 H at 2.85 Å [KH₆ octahedron]", "H1": "3 K at 2.85 Å and 3 Rb at 2.95 Å", "H2": "4 K (2 at 2.85 and 2 at 2.90 Å) and 2 Rb at 2.95 Å"}, "lowest_mixture_of_other_formulas": [{"formula": "KH", "space_group": "Fm-3m", "share_of_atoms": 0.625, "formation_energy_eV_per_atom": -0.292, "structure_is_from": "the Materials Project"}, {"formula": "RbH", "space_group": "Fm-3m", "share_of_atoms": 0.375, "formation_energy_eV_per_atom": -0.257, "structure_is_from": "the Materials Project"}], "energy_above_that_mixture_meV_per_atom": 5}, "structure": {"cell": {"a": 8.19, "c": 20.078}, "sites": [["Rb", "9d", 0.5, 0, 0.5], ["K", "3a", 0, 0, 0], ["K", "3b", 0, 0, 0.5], ["K", "9e", 0.5, 0, 0], ["H", "6c", 0, 0, 0.2544], ["H", "18h", 0.1639, 0.8361, 0.5861]], "relaxed_in": "r²SCAN", "before_relaxation": {"source": "a calculated one from the Alexandria database", "space_group": "R-3m", "cell": {"a": 8.155, "c": 20.022}, "sites": [["Rb", "9d", 0.5, 0, 0.5], ["K", "3a", 0, 0, 0], ["K", "3b", 0, 0, 0.5], ["K", "9e", 0.5, 0, 0], ["H", "6c", 0, 0, 0.2544], ["H", "18h", 0.164, 0.836, 0.5861]]}}, "notes_on_the_results": {"notes": ["The relaxed crystal is itself among the listed phases, one from Alexandria.", "No moments survive from a start with parallel spins.", "The band gap is direct, at Γ."]}, "run_times": {"relaxation_and_ground_state": ["The learned potential PET-MAD, first guess at the structure, which DFT may not use (16 atoms): 13 s on 4 vCPUs (Intel Xeon).", "r²SCAN single point, 2 runs (16 atoms): 8 s (3×3×3 k-mesh, spin-polarised) and 12 s (5×5×5 k-mesh) on 4 vCPUs.", "r²SCAN relaxation (16 atoms, 3×3×3 k-mesh, 4 steps): 11 s on 4 vCPUs (Intel Xeon).", "r²SCAN single point with band energies (16 atoms, 3×3×3 k-mesh, bands at 35 k-points): 4 s on 16 vCPUs (AMD EPYC).", "r²SCAN single point with band energies (16 atoms, 3×3×3 k-mesh, bands at 3 k-points): 7 s on 4 vCPUs (AMD EPYC).", "Together these used 4.5 vCPU-minutes."]}}